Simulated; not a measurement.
{"formula": "Rb3Ac2NpS6", "space_group": "C2/m", "property": "relaxed structure and formation energy", "method": {"name": "r²SCAN+rVV10", "program": "dft", "known_error": "On compounds of Pa to Cm in our tests, with or without rVV10, it missed over 50 measured formation enthalpies by 0.07 to 0.08 eV per atom and 147 volumes by 2.2% on average."}, "notes": ["A learned potential took the relaxation's first steps, and DFT finished it. No distortion of lower symmetry was looked for, except any that an order of spins or orbitals brings, so the crystal may be unstable against one.", "The values with spin–orbit coupling rest on a further run, with no atom moved and the spins started along c. All the others leave it out. With Pa to Cm we haven't tested the coupling's effect on the formation energy against measurement, and it can differ much between functionals and between programs.", "The hull is built from a list of measured and predicted phases of these elements, in the same method. Most of those were relaxed by a learned potential and then loosely by DFT, which in a few left the potential's cell as it was.", "In our tests the cohesive energies of Th to Cm missed by up to 1 eV per atom.", "A label such as Rb1 counts that element's sites, in the structure's order.", "The formation energy is relative to bcc Rb, fcc Ac, α-Np and orthorhombic S₈.", "Our list of phases has no other structure of this formula, so none was compared.", "A partly filled 5f shell has several states in r²SCAN, and a calculation can end in one that is up to 0.1 eV per atom above the lowest, with another gap and another ranking of the magnetic orders.", "The moments on neptunium are the spins alone, without the orbital moment, which opposes the spin and is usually as large or larger. The real moments on neptunium, and their order, may be quite different, or they may vanish.", "Actinium and neptunium have no stable isotopes, so this crystal is radioactive.", "With spin–orbit coupling a gap in r²SCAN+rVV10 is usually too narrow, so it needn't be nearer the real one than the gap without.", "r²SCAN+rVV10 can choose the wrong magnetic order, or give one to a crystal that really has none."], "structure": {"cell": {"a": 7.538, "b": 13.056, "c": 8.016, "beta": 108.29}, "sites": [["Rb", "2a", 0, 0, 0], ["Rb", "4g", 0, 0.3323, 0], ["Ac", "4h", 0, 0.1666, 0.5], ["Np", "2d", 0, 0.5, 0.5], ["S", "4i", 0.2477, 0, 0.7033], ["S", "8j", 0.2279, 0.3399, 0.7033]], "relaxed_in": "r²SCAN+rVV10", "before_relaxation": {"source": "a calculated one from the Alexandria database", "space_group": "C2/m", "cell": {"a": 7.567, "b": 13.106, "c": 8.116, "beta": 108.14}, "sites": [["Rb", "2a", 0, 0, 0], ["Rb", "4g", 0, 0.3329, 0], ["Ac", "4h", 0, 0.1666, 0.5], ["Np", "2d", 0, 0.5, 0.5], ["S", "4i", 0.2482, 0, 0.699], ["S", "8j", 0.2257, 0.3408, 0.6993]]}}, "values": {"formation_energy_eV_per_atom": -2.091, "energy_above_hull_meV_per_atom": 6, "cohesive_energy_eV_per_atom": 4.89, "band_gap_eV": 1.4, "gap_is_direct": false, "least_direct_gap_eV": 1.41, "density_g_per_cm3": 5.05, "volume_Å3_per_atom": 31.21, "magnetic_order": "antiferromagnetic", "kind_of_order_is_decided_in_this_method": true, "net_moment_μB_per_formula_unit": 0.0, "formation_energy_with_spin_orbit_eV_per_atom": -2.072, "band_gap_with_spin_orbit_eV": 1.15, "dimensions_of_bonding": 3, "is_polar": false, "nearest_neighbours_Å": {"Np–S": 2.87, "Ac–S": 2.99, "Rb–S": 3.34}, "neighbours": {"Rb1": "6 S (4 at 3.34 and 2 at 3.45 Å) [RbS₆ octahedron, angles 77 to 103°]", "Rb2": "6 S (2 at 3.34, 2 at 3.35 and 2 at 3.44 Å) [RbS₆ octahedron, angles 77 to 101°]", "Ac": "6 S at 2.99 Å [AcS₆ octahedron, angles 82 to 96°]", "Np": "6 S at 2.87 Å [NpS₆ octahedron, angles 86 to 94°]", "S1": "1 Np at 2.87 Å, 2 Ac at 2.99 Å and 3 Rb (2 at 3.35 and 1 at 3.45 Å)", "S2": "1 Np at 2.87 Å, 2 Ac at 2.99 Å and 3 Rb (2 at 3.34 and 1 at 3.44 Å)"}, "lowest_mixture_of_other_formulas": [{"formula": "RbAcS2", "space_group": "R-3m", "share_of_atoms": 0.667, "formation_energy_eV_per_atom": -2.184, "structure_is_by_analogy": true}, {"formula": "RbNpS2", "space_group": "R-3m", "share_of_atoms": 0.333, "formation_energy_eV_per_atom": -1.922, "structure_is_from": "Alexandria"}], "energy_above_that_mixture_meV_per_atom": 6}, "notes_on_the_results": {"notes": ["Through its 6 S, Ac shares edges with 3 Ac and 3 Np. Through its 6 S, Np shares edges with 6 Ac. That count leaves out Rb.", "The spins lie 7.5 Å or more apart and hardly couple, so they would be paramagnetic at all but the lowest temperatures.", "Its gap is called direct or indirect in the zone of the magnetic cell, which is twice as large as the crystal's primitive cell and folds its bands. r²SCAN puts the filled 5f levels of neptunium too high and the empty ones too low, so the real gap may be much wider than r²SCAN's."]}, "run_times": {"relaxation_and_ground_state": ["The learned potential PET-OMat, first guess at the structure, which DFT may not use (12 atoms): 8 s on 4 vCPUs (AMD EPYC).", "r²SCAN+rVV10 single point, 6 runs (12 atoms, spin-polarised): from 28 s (24 k-points, light settings) to 11 min (3×3×3 k-mesh) on 4 vCPUs, summing to 16 min.", "r²SCAN+rVV10 single point, 8 runs (spin-polarised): from 55 s (24 atoms, 12 k-points, light settings) to 35 min (24 atoms, 64 k-points) on 16 vCPUs, summing to 55 min.", "r²SCAN+rVV10 relaxation, with its SCF unconverged, 2 runs (spin-polarised): 2.9 min (24 atoms, 18 k-points) and 4.1 min (12 atoms, 3×3×3 k-mesh) on 16 vCPUs.", "r²SCAN+rVV10 relaxation (12 atoms, 3×3×3 k-mesh, spin-polarised, 6 steps): 9.3 min on 16 vCPUs (Intel Xeon).", "r²SCAN+rVV10 relaxation (24 atoms, 18 k-points, spin-polarised, 2 steps): 18 min on 32 vCPUs (Intel Xeon).", "r²SCAN+rVV10 single point with band energies, 3 runs (24 atoms, spin-polarised): from 14 min (64 k-points, bands at 30 k-points) to 40 min (64 k-points, bands at 64 k-points) on 16 vCPUs, summing to 69 min.", "r²SCAN+rVV10+SOC single point with band energies, 2 runs (24 atoms, 12 k-points): 16 min (bands at 12 k-points) and 1.9 h (with a search for the band edges over many further k-points) on 16 vCPUs.", "Together these used 83 vCPU-hours."]}}